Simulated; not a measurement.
{"fragment": "Ta(C2H4)F4", "formula": "TaC2H4F4", "face": "Al₃Ta(110)", "about": "Part of a network of reactions for the thermal atomic layer deposition of Al3Ta on itself. The slab was cut from the crystal at rev-vdW-DF2's lattice (a = 3.846, c = 8.550 Å), and is 8.1 Å thick, with its lowest 57% of atoms held and Al outermost. In rev-vdW-DF2 it had the lowest surface energy of 23 endings of 9 low-index faces that aren't polar, each in its smallest cell, at chemical potentials midway between those of the film's equilibria with its two neighbouring solids. In rev-vdW-DF2's tests of this slab with Cl, CO and an adatom, a finer k-mesh than the energies' moved an energy of adsorption by up to 0.01 eV (0.7%), a wider cell (where the site was the same) by 0.01 eV (0.6%), and more held layers by 0.04 eV (2.3%), where the percentages are of those energies' mean size.", "method": "Plane-wave PAW DFT. rev-vdW-DF2 made the structures and vibrations, from starts that learned potentials proposed, and r²SCAN+rVV10, optB88-vdW and RPBE are single points on those structures. optB88-vdW is close kin to rev-vdW-DF2, so their agreement shows little, and RPBE has no dispersion, so it binds large fragments too weakly. A star marks what is adsorbed. Each fragment is alone in its cell on a clean face, where a film that grows is crowded and rough. Energies are electronic, with no zero-point energy unless they say so. The slab is Al66Ta18, with its lowest 48 atoms held, in a cell of 1.40 nm² by 25 Å, with a dipole correction. Its k-mesh is 2×2 shifted for structures and 3×3 for energies, which are extrapolated from a Gaussian smearing of 0.2 eV. Each energy had a search for lower electronic states. rev-vdW-DF2's also tested for a magnet, and the other methods have spin only where it found one. Free molecules and solids were relaxed in rev-vdW-DF2 too, in cells and meshes of their own, and each method has one cutoff for them and the slab. Atoms count as bonded within 1.22 times the sum of their covalent radii plus 0.1 Å, and hollows of different stacking aren't told apart. Wavenumbers are with the slab held still, so by the reduced mass the stretch of a bond to one of its atoms is too low, by up to about half where that atom is much the lighter.", "search": "The learned potential PET-MAD relaxed 112 starts, which were made by docking it at random sites. It then tried 96 changes to the lowest. Another learned potential relaxed 144 more starts. DFT relaxed 5 of the proposed structures.", "known_errors": ["Against 9 binding energies of H, O and small molecules on Ru, Rh and Ir, derived from measurements, the mean absolute error was 0.33 eV (29% of the mean size) in rev-vdW-DF2, 0.49 (43%) in r²SCAN+rVV10, 0.33 (29%) in optB88-vdW and 0.29 (25%) in RPBE. In rev-vdW-DF2, all of them were too strong. RPBE's error is mostly that of NH₃ and two alkanes, which it binds too weakly or not at all. In rev-vdW-DF2, 7 differences between them of over 0.2 eV (0.61 on average) were 25% off, and 100% had the right sign. So rev-vdW-DF2 missed our pass mark (0.2 eV and 25%, with differences under 50% off and 85% right in sign). Trends between faces are barely tested. No measured case had a halogen, a precursor or a large ligand, or was on Mo or a compound.", "In all 26 whole reactions that were checked against tabulated enthalpies (of metal halides, carbonyls and RuO₄), all four methods put the way from the gaseous precursor to the film too far uphill, by a mean 1.6 to 1.9 eV a molecule (47% to 57% of the mean size). Their spread doesn't show this error, and how it's shared among the steps is unknown.", "A random 75 early fragments were searched again, about three times as hard and from another seed. In rev-vdW-DF2 that found a state over 0.1 eV lower (3% of a mean formation energy) in 6 of them, by at most 0.8 eV. The larger ones among them had had about 50 to 65 starts on PET-MAD, where later ones have 112."], "first_starts_that_became_something_else_on_PET-MAD": {"Ta(C2H4)F3* + F*": 5}, "formation_energy_eV": {"reaction": "Ta(solid) + 2 CH4(g) + 4 HF(g) → Ta(C2H4)F4* + 4 H2(g)", "rev-vdW-DF2": -4.64, "r²SCAN+rVV10": -5.11, "optB88-vdW": -5.1, "RPBE": -3.01, "range": "2.10 eV, 47% of their mean size (0.47 eV without RPBE)", "signs": "agree"}, "in_rev-vdW-DF2": {"bonded": "Ta to 4 Al and 1 Ta; C to 1 Al; F to 1 Al (×3)", "bonds_to_the_slab_Å": {"Ta1–Al(s)": [2.89, 3.01, 3.11, 3.19], "Ta1–Ta(s)": [3.0], "C5–Al(s)": [2.22], "F8–Al(s)": [1.78], "F9–Al(s)": [1.82], "F11–Al(s)": [1.8]}, "own_bonds_Å": {"Ta1–C2": 2.15, "Ta1–C5": 2.29, "C2–C5": 1.49, "Ta1–F8": 2.24, "Ta1–F9": 2.15, "Ta1–F10": 1.9, "Ta1–F11": 2.2}, "bader_charge_e": -2.04, "bader_charges_e": {"Ta1": 2.06, "C2": -0.32, "C5": -0.67, "F8": -0.87, "F9": -0.85, "F10": -0.62, "F11": -0.87}, "work_function_eV": {"clean": 4.01, "with_it": 4.64}, "d_band_centre_of_the_bonded_atoms_when_clean_eV": 0.47, "largest_move_of_a_slab_atom_Å": 0.12, "poses_and_their_eV_above_it_on_the_structures_mesh": [["Ta to 4 Al and 1 Ta; C to 1 Al; F to 1 Al (×3)", 0.0], ["Ta to 4 Al and 1 Ta; C to 1 Al; F to 1 Al (×3)", 0.19], ["Ta to 3 Al and 1 Ta; F to 1 Al (×3)", 0.5], ["Ta to 4 Al and 1 Ta; F to 1 Al (×4)", 0.59]], "structure_Å": "Ta1 0.00 0.00 1.75; C2 1.91 0.52 2.58; H3 2.83 0.33 2.01; H4 1.99 0.16 3.62; C5 1.25 1.83 2.31; H6 1.93 2.66 2.05; H7 0.57 2.21 3.08; F8 -1.61 -1.56 1.78; F9 0.93 -1.93 1.88; F10 -0.63 -0.08 3.54; F11 -1.58 1.53 1.83; Ta(s) -0.25 -0.05 -1.24; Al(s) 1.15 -2.23 0.09; Al(s) -1.68 2.04 0.10; Al(s) -1.68 -2.13 0.09; Al(s) 1.10 2.11 0.11"}, "doubts": ["Some of these results are doubtful; see the notes after them."], "notes_on_the_results": {"doubts": ["In DFT 1 of its 5 starts didn't stay whole, and the lowest of those became Ta(C2H4)F3* + F*, so this minimum may be a high and short-lived one, whose energy is no guide to how strongly the face binds it."]}, "run_times": ["a search for a fragment's poses with the learned potential PET-MAD (95 atoms): 1,496 s on 16 vCPUs (Intel Xeon).", "relaxations with a learned potential, and not DFT (95 atoms): 38 s on one shared H100.", "rev-vdW-DF2 relaxation of a slab, 6 runs (84 to 95 atoms): 35 to 729 s each on 16 vCPUs (AMD EPYC, Intel Xeon).", "rev-vdW-DF2 single point on a slab, with a search for lower electronic states, 3 runs (84 to 95 atoms): 18 to 240 s each on 16 vCPUs (AMD EPYC).", "r²SCAN+rVV10 single point on a slab, with a search for lower electronic states, 2 runs (84 to 95 atoms): 126 to 472 s each on 16 vCPUs (AMD EPYC, Intel Xeon).", "optB88-vdW single point on a slab, with a search for lower electronic states, 2 runs (84 to 95 atoms): 29 to 93 s each on 16 vCPUs (AMD EPYC, Intel Xeon).", "RPBE single point on a slab, with a search for lower electronic states, 2 runs (84 to 95 atoms): 28 to 36 s each on 16 vCPUs (AMD EPYC).", "rev-vdW-DF2 force constants of an adsorbate by finite differences in the DFT code, 2 runs (95 atoms): 400 to 885 s each on 16 vCPUs (AMD EPYC)."]}